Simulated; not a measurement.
{"formula": "CoAu2Sn4", "space_group": "C2/m", "property": "Bader charges", "method": {"name": "r²SCAN, with Bader's analysis of the density", "program": "our DFT code", "known_error": "In our tests on over 100 crystals, our DFT code's and VASP's mean charges of an element differed by 0.01 e in the median, and by about 0.3 e at most, in perchlorates, where our DFT code's match a calculation with all the electrons."}, "notes": ["Sites are numbered by element in the order of the structure's list, and are given only where an element's atoms differ by 0.05 e or more.", "A Bader charge is not an oxidation state: in a salt it's usually smaller, and in an alloy it also counts how the atoms share the space.", "Our own script averages the atoms' charges, and gives any maximum of the density on a bond between two like atoms of a non-metal or metalloid to those atoms.", "Electrons between the atoms, as in an electride, count as an atom's unless the density has a maximum there.", "The values leave out spin–orbit coupling.", "The remaining notes are on the crystal's structure and ground state.", "r²SCAN puts the magnetic metals Cr, Fe and Co too low in energy beside many of their compounds, so one that has been made can seem unstable, most of all where that element is among its competing phases. r²SCAN puts grey tin, the reference for Sn, about 0.1 eV per atom too far below white tin, the metal (against the real difference in Mehl et al., arXiv:2010.07168). So a metal's formation energy can be about 0.1 eV too high for each Sn atom, as our fit to measured intermetallics also finds, with a wide scatter. That changes its energy above the hull only where elemental Sn is a competing phase.", "r²SCAN can give a metal moments that are too large, or that the real one lacks, and can choose the wrong order."], "structure": {"cell": {"a": 12.861, "b": 4.123, "c": 6.731, "beta": 121.55}, "sites": [["Co", "2a", 0, 0, 0], ["Au", "4i", 0.2542, 0, 0.2574], ["Sn", "4i", 0.1036, 0, 0.448], ["Sn", "4i", 0.3923, 0, 0.0516]], "relaxed_in": "r²SCAN", "starting_structure": "a calculated one from the Alexandria database"}, "values": {"mean_charges_e": {"Co": -0.28, "Au": -0.87, "Sn": 0.5}, "charges_of_unlike_sites_e": {"Sn1": 0.46, "Sn2": 0.54}, "mean_basin_volumes_Å3": {"Co": 13.9, "Au": 24.8, "Sn": 22.2}}, "ground_state": {"method": "r²SCAN", "program": "our DFT code", "energy_above_hull_meV_per_atom": 27, "magnetic_order": "ferromagnetic"}, "run_times": {"this_property": ["Our DFT code, r²SCAN single point with Bader charges (7 atoms, 640 k-points, spin-polarised): 55 s on 16 vCPUs (AMD EPYC)."]}}